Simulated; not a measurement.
{"material": "amorphous Ni₆₁Zr₂₁Hf₁₈", "family": "amorphous metals", "design": {"base": "Ni", "second": "Hf", "second_percent": 18, "third": "Zr", "third_percent": 21, "fourth": null, "fourth_percent": 0}, "nominal_atomic_percent": {"Hf": 18.0, "Ni": 61.0, "Zr": 21.0}, "method": "One cell of this glass, which learned potentials quenched from the melt and DFT then relaxed. One cell's values scatter about the glass's. So fast a quench leaves more disorder than a real glass has, and the composition may really crystallise or unmix. VASP then calculated the cells in r²SCAN at one k-point, without spin. A cell counts as relaxed if no force is over 0.15 eV/Å. For the moduli, our DFT code relaxed the atoms of this cell further, to a tolerance of 0.01 eV/Å, in r²SCAN at one k-point, at VASP's volume and with spin treated as in VASP. No atom moved by more than 0.05 Å. Our DFT code then relaxed the atoms again under each of six strains, at ±1%. A cell gives no moduli if an atom then moves by over 0.15 Å. One k-point is coarse for a metal, so a finer mesh could move the moduli either way. The moduli are Voigt's averages, an upper bound. Neighbours are counted within the mean of their solid-angle shells, and their means are over the atoms. The mean bond length averages each kind of bond's median. The formation energy is from the elements' crystals and molecules, whose runs had their own cutoff and k-meshes, with no correction.", "check_against_measurements": {"summary": "Against measurements on amorphous metals, this method's mean error, and its root-mean-square error in a change, were: density 3% high and 9% (31 cases); Young's modulus 9% low and 17% (58 cases, and 2 with no value). Over amorphous materials of all sorts, they were 1% high and 2% for 50 bond lengths, and 1% high and 13% for 53 coordination numbers. No formation energy or thermal conductivity was compared. Magnetisations were compared almost only for alloys rich in Fe, Co and Ni. The spins start parallel, so a dilute alloy can keep a moment here and really be no ferromagnet, as Co₄₅Y₅₅ did, with 0.12 T. Moduli for which DFT relaxed the atoms under strain, as here, weren't compared with measurements. In those that were, a learned potential proposed how the atoms shift, which relaxes them less fully, and so gives stiffer values. So this record's method is probably further below measured moduli, on average, than that comparison shows.", "properties": {"density": {"bar": "missed, with an error in a change of 9%, against a bar of 5.5% and 80% for predicting no change", "least_change_taken_as_resolved": "10%"}, "Young's modulus": {"bar": "unchecked", "least_change_taken_as_resolved": "22%"}}}, "atoms_in_the_cell": {"Hf": 18, "Ni": 61, "Zr": 21}, "density_g_per_cm3": 9.773, "youngs_modulus_gpa": 93.097, "mean_coordination": 12.0, "mean_bond_length_angstrom": 2.754, "formation_energy_ev_per_atom": -0.359, "bulk_modulus_gpa": 158.755, "shear_modulus_gpa": 33.195, "failures": [], "structure_from_the_learned_potential": {"cubic_cell_side_angstrom": 11.425, "positions_angstrom": {"Hf": [[3.814, 5.686, 1.976], [0.911, 5.218, 0.765], [1.858, 9.829, 9.63], [7.593, 1.026, 7.829], [8.98, 1.944, 10.468], [7.284, 6.155, 7.51], [6.141, 1.587, 2.921], [0.713, 5.524, 9.156], [0.759, 8.957, 4.542], [1.216, 10.26, 1.276], [7.46, 10.75, 1.337], [10.951, 3.591, 5.137], [9.6, 3.928, 8.034], [8.543, 3.583, 3.217], [1.076, 5.933, 3.835], [10.344, 0.338, 5.696], [0.131, 1.948, 0.878], [8.6, 8.496, 10.989]], "Ni": [[8.878, 8.222, 8.325], [5.44, 10.881, 6.717], [7.01, 3.583, 7.508], [3.105, 7.605, 4.157], [6.046, 9.265, 11.3], [2.471, 3.206, 0.99], [11.098, 9.17, 11.054], [5.762, 5.229, 0.137], [10.725, 4.21, 2.312], [8.693, 2.465, 5.894], [0.486, 0.783, 9.877], [0.882, 11.332, 3.694], [8.495, 1.005, 3.929], [2.497, 7.397, 8.93], [6.267, 4.691, 2.498], [11.306, 7.987, 8.928], [2.893, 9.865, 3.242], [4.814, 5.926, 4.294], [7.775, 4.382, 9.871], [2.534, 0.785, 11.342], [8.584, 4.883, 5.695], [4.845, 11.257, 1.471], [10.398, 9.307, 6.604], [10.831, 1.835, 3.371], [1.474, 3.472, 3.131], [7.974, 8.11, 6.098], [9.907, 5.897, 3.858], [7.674, 10.935, 10.101], [4.826, 7.127, 8.158], [0.676, 11.21, 7.469], [0.831, 4.879, 6.692], [1.297, 8.893, 7.166], [1.998, 7.717, 2.078], [10.224, 1.492, 7.986], [9.368, 6.154, 9.297], [6.651, 1.242, 0.25], [3.45, 2.555, 9.72], [1.24, 3.233, 10.336], [4.977, 10.863, 4.143], [2.871, 0.426, 8.515], [4.886, 5.161, 6.681], [1.562, 7.674, 11.175], [3.437, 9.601, 0.461], [8.239, 10.258, 7.023], [6.604, 1.139, 5.468], [1.399, 1.704, 5.162], [8.162, 8.559, 2.256], [8.919, 1.57, 1.589], [4.167, 3.418, 3.056], [3.042, 5.025, 10.697], [10.731, 6.823, 11.031], [7.368, 3.379, 0.771], [3.81, 9.377, 7.955], [10.35, 4.189, 10.693], [9.63, 8.443, 4.312], [2.876, 4.435, 8.078], [6.309, 2.339, 9.596], [9.984, 11.184, 0.171], [6.877, 6.85, 10.016], [6.511, 7.146, 1.182], [4.231, 1.637, 4.967]], "Zr": [[5.198, 8.236, 5.745], [4.598, 2.051, 7.452], [1.256, 2.386, 7.812], [10.451, 6.748, 6.44], [5.08, 8.71, 2.495], [4.304, 7.479, 10.754], [7.425, 6.684, 3.91], [8.586, 5.563, 0.702], [2.619, 6.783, 6.545], [7.431, 10.151, 4.561], [2.858, 10.872, 5.919], [5.182, 4.682, 9.21], [6.425, 9.159, 8.55], [10.097, 10.519, 8.977], [6.159, 3.772, 5.083], [4.782, 2.877, 0.449], [4.833, 11.404, 10.186], [2.945, 3.88, 5.291], [10.654, 7.677, 1.99], [10.043, 10.725, 2.723], [2.922, 1.144, 2.745]]}}, "structure_relaxed_by_dft": {"cubic_cell_side_angstrom": 11.395, "positions_angstrom": {"Hf": [[3.733, 5.69, 2.018], [0.881, 5.17, 0.789], [1.848, 9.756, 9.607], [7.59, 1.04, 7.762], [8.947, 1.9, 10.405], [7.26, 6.169, 7.524], [6.104, 1.582, 2.947], [0.696, 5.469, 9.146], [0.774, 8.944, 4.561], [1.252, 10.24, 1.298], [7.484, 10.77, 1.345], [10.879, 3.572, 5.116], [9.55, 3.918, 8.009], [8.454, 3.583, 3.214], [1.0, 5.945, 3.838], [10.228, 0.351, 5.682], [0.17, 1.878, 0.827], [8.603, 8.506, 10.912]], "Ni": [[8.854, 8.192, 8.309], [5.364, 10.881, 6.792], [6.999, 3.613, 7.53], [3.123, 7.568, 4.172], [6.098, 9.235, 11.296], [2.493, 3.206, 0.976], [11.1, 9.135, 11.05], [5.702, 5.272, 0.171], [10.606, 4.066, 2.181], [8.626, 2.519, 5.872], [0.525, 0.769, 9.782], [0.922, 11.315, 3.731], [8.477, 1.038, 3.878], [2.499, 7.263, 8.959], [6.206, 4.656, 2.476], [11.224, 7.898, 8.946], [2.902, 9.844, 3.295], [4.846, 5.918, 4.292], [7.742, 4.352, 9.858], [2.552, 0.755, 11.304], [8.55, 4.936, 5.669], [4.827, 11.242, 1.451], [10.288, 9.302, 6.493], [10.889, 1.82, 3.355], [1.441, 3.529, 3.072], [8.011, 8.0, 6.046], [9.865, 5.819, 3.739], [7.658, 10.935, 10.069], [4.827, 7.122, 8.127], [0.699, 11.187, 7.354], [0.857, 4.871, 6.646], [1.205, 8.838, 7.208], [1.96, 7.705, 2.098], [10.245, 1.499, 7.936], [9.335, 6.122, 9.279], [6.643, 1.246, 0.273], [3.437, 2.563, 9.709], [1.236, 3.217, 10.301], [5.026, 10.826, 4.141], [2.855, 0.411, 8.489], [4.882, 5.132, 6.709], [1.576, 7.593, 11.183], [3.436, 9.586, 0.42], [8.087, 10.15, 7.05], [6.565, 1.062, 5.453], [1.415, 1.754, 5.116], [8.151, 8.563, 2.245], [9.026, 1.648, 1.558], [4.152, 3.42, 3.057], [2.994, 5.096, 10.696], [10.698, 6.787, 11.017], [7.396, 3.37, 0.766], [3.744, 9.333, 7.949], [10.279, 4.155, 10.716], [9.682, 8.326, 4.269], [2.876, 4.474, 8.062], [6.283, 2.276, 9.545], [9.996, 11.159, 0.147], [6.84, 6.867, 10.021], [6.487, 7.138, 1.235], [4.219, 1.652, 4.946]], "Zr": [[5.237, 8.224, 5.731], [4.578, 2.118, 7.453], [1.271, 2.406, 7.727], [10.464, 6.714, 6.453], [5.042, 8.721, 2.479], [4.294, 7.46, 10.754], [7.376, 6.627, 3.872], [8.512, 5.591, 0.674], [2.63, 6.827, 6.535], [7.525, 10.084, 4.548], [2.898, 10.844, 5.877], [5.167, 4.675, 9.23], [6.336, 9.132, 8.596], [10.086, 10.473, 8.894], [6.146, 3.739, 5.116], [4.812, 2.885, 0.464], [4.82, 0.003, 10.17], [2.954, 3.916, 5.26], [10.621, 7.688, 1.966], [10.068, 10.736, 2.706], [2.93, 1.151, 2.731]]}}, "run_times": ["tight r²SCAN relaxation in our DFT code, 6 runs (100 atoms): 35 to 102 s each on 16 vCPUs (AMD EPYC, Intel Xeon).", "r²SCAN relaxations in our DFT code at a strain of each sign, 23 runs (100 atoms): 69 to 227 s each on 16 vCPUs (AMD EPYC, Intel Xeon)."]}